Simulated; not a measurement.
{"material": "Fm-3m TbTe(100) on Pnma Ni₂Si(001)", "family": "joints between two conductors", "design": {"substrate": "Ni2Si", "film": "TbTe", "fit": 1}, "method": "One abrupt interface between two stoichiometric slabs in vacuum, at 0 K, with the film strained to the substrate. Indices are on the axes of each space group's standard setting. Each crystal was relaxed beforehand in r²SCAN+rVV10 in VASP. The learned potential PET-MAD ranked its faces and endings, and with D3 chose the arrangement, and but for magnetic metals and some other magnets set the film's thinning and inner displacements and each slab's far face, which DFT holds as they are. r²SCAN+rVV10 in our DFT code (PAW, 480 eV, dipole correction) relaxed up to 6 Å on each side of the interface, and the same atoms of each slab alone, for up to three pairs of endings. The values are those of the pair with the highest work of separation less the cost of its two cuts, which is the potential's less what the bare slabs gain in DFT.", "check_against_measurements": {"summary": "The works were compared with published values for 30 pairs. The 6 pairs of solid elements, whose values rest on estimated surface energies, were 0.27 J/m² off (root mean square), but the 24 of a metal on a carbide, nitride or boride, mostly measured as liquid drops and then raised by 28% (the median by which the solid metals' calculated surface energies exceed their liquids' measured surface tensions), were 1.3 J/m² too high on average, and their differences hardly beat predicting none (1.15 against 1.26 J/m²). The work functions of 41 faces, nearly all of elements, were 0.31 eV off, and 0.11 eV too low on average. Works between other compounds, and the distance, are unchecked. About a fifth of the library was added after this comparison: most of its magnets, ordered alloys and semimetals, every crystal of over 24 atoms, and those with Pr, Nd or a noble gas.", "properties": {"work of separation": {"bar": "missed, with an error in a change of 1.18 J/m², against a bar of 0.45 and 1.44 for predicting no change", "least_change_taken_as_resolved": "1.45 J/m²"}, "contact potential": {"bar": "missed, with an error in a change of 0.41 eV, against a bar of 0.30 and 0.82 for predicting no change", "least_change_taken_as_resolved": "0.45 eV"}}}, "known_limit": "Where our DFT code holds a lanthanide's 4f shell in the core, it uses pslibrary's PAW files with an added f projector. That projector was set by agreement with VASP, so a repeat in VASP isn't wholly independent.", "warnings": ["The 4f electrons of Tb are held in the core, as for a trivalent atom, by pslibrary's PAW files with an added f projector that was set by agreement with VASP.", "Nothing tests how far the two crystals would react in time, or whether this interface could be grown. Other faces, endings or oxygen contents can give very different values."], "caution": "Some of these results are doubtful; see the notes after them.", "substrate": {"formula": "Ni2Si", "space_group": "Pnma", "lattice_lengths_A": [4.913, 3.698, 6.996], "face": "(001)", "cells_in_the_ending": 1, "outer_planes_before_relaxing": "Ni, Si at 0.6 Å, Ni at 1.0 Å, Ni at 1.9 Å", "on_the_relaxed_bare_face": "each element's outermost atom lies at a depth of 0.0 Å for Ni and 0.4 Å for Si", "bare_work_function_eV": 4.74}, "film": {"formula": "TbTe", "space_group": "Fm-3m", "lattice_lengths_A": [6.145, 6.145, 6.145], "face": "(100)", "cells_in_the_ending": 1, "outer_planes_before_relaxing": "TbTe, TbTe at 3.1 Å", "on_the_relaxed_bare_face": "each element's outermost atom lies at a depth of 0.0 Å for Te and 0.8 Å for Tb", "note": "The lattice lengths are the unstrained crystal's, and the bare levels the strained film's.", "bare_work_function_eV": 3.45}, "fit": "7 cells of TbTe(100) on 7 of Ni₂Si(001), with [001] along [1-10], in 127.2 Å² and 224 atoms; the film is strained by +0.1% and −3.9% in the plane and +0.6% along its normal", "values": {"work_of_separation_J_per_m2": 1.93, "shortest_distance_across_A": 2.57, "contact_potential_eV": -1.29}, "standard_errors": {"work_of_separation_J_per_m2": 0.01, "contact_potential_eV": 0.08, "shortest_distance_across_A": 0.04}, "definitions": {"work_of_separation_J_per_m2": "The energy to part the interface into two relaxed slabs, with the film still strained.", "shortest_distance_across_A": "The shortest distance between an atom of the substrate and one of the film.", "contact_potential_eV": "The film's work function less the substrate's, on the bare faces that join.", "standard_errors": "Rough allowances for tied endings, a field in a slab, charge in r²SCAN's bands or a semimetal's gap on the k-mesh. They aren't statistical, and leave out the method's own error."}, "search": ["the learned potential PET-MAD, with D3's dispersion, relaxed 30 placings of 3 pairs of endings, and has a work of separation of 2.01 J/m² for this one", "Ni₂Si ends, before relaxing and in one cell of its face, in Ni, Si at 0.6 Å, Ni at 1.0 Å, Ni at 1.9 Å", "TbTe ends, before relaxing and in one cell of its face, in TbTe, TbTe at 3.1 Å", "the potential has no spin, and was given Y in place of Tb"], "other_endings": ["in the same DFT with Ni₂Si ending in Ni, Si at 0.4 Å, Ni at 1.0 Å, Ni at 1.6 Å, which ranks 0.01 J/m² behind: contact potential −1.13 eV and work of separation 1.92 J/m², with a bare work function of 4.58 eV for Ni₂Si and Tb–Ni nearest across (its joined cell's furthest atom, of Tb, moved 1.39 Å; less sure, for a rearranged joined cell and a slab that may have changed form)", "in the same DFT with Ni₂Si ending in Si, Ni at 0.4 Å, Ni at 1.2 Å, Si at 1.6 Å, which ranks 0.27 J/m² behind: contact potential −1.55 eV and work of separation 1.71 J/m², with a bare work function of 5.00 eV for Ni₂Si and Tb–Ni nearest across (its joined cell's furthest atom, of Tb, moved 1.53 Å; less sure, for a rearranged joined cell and a slab that may have changed form)", "another pair of endings ties with the first, in this ranking or in the potential's alone, so its values could have come first"], "bonding": "shortest distance across 2.57 Å (Tb–Ni, the film's atom first); contacts within 1.17 times their covalent radii and 0.7 Å of both atoms' shortest: Tb–Ni 16.5 per nm² at 2.57–3.39 Å, Te–Ni 3.9 per nm² at 2.63–3.06 Å, Tb–Si 7.1 per nm² at 2.83–3.32 Å", "structure": {"cell_A": [[3.698, 4.913, 0.0], [-14.792, 14.739, 0.0], [0.0, 0.0, 40.32]], "symbols": "Ni Si Ni Ni Si Ni Ni Si Ni Ni Si Ni Ni Si Ni Ni Si Ni Ni Si Ni Ni Si Ni Ni Si Ni Ni Si Ni Ni Si Ni Ni Si Ni Ni Si Ni Ni Si Ni Ni Si Ni Ni Si Ni Ni Si Ni Ni Si Ni Ni Si Ni Ni Si Ni Ni Si Ni Ni Si Ni Ni Si Ni Ni Si Ni Ni Si Ni Ni Si Ni Ni Si Ni Ni Si Ni Ni Si Ni Ni Si Ni Ni Si Ni Ni Si Ni Ni Si Ni Ni Si Ni Ni Si Ni Ni Si Ni Ni Si Ni Ni Si Ni Ni Si Ni Ni Si Ni Ni Si Ni Ni Si Ni Ni Si Ni Ni Si Ni Ni Si Ni Ni Si Ni Ni Si Ni Ni Si Ni Ni Si Ni Ni Si Ni Ni Si Ni Ni Si Ni Ni Si Ni Ni Si Ni Ni Si Ni Ni Si Ni Tb Te Tb Te Tb Te Tb Te Tb Te Tb Te Tb Te Tb Te Tb Te Tb Te Tb Te Tb Te Tb Te Tb Te Tb Te Tb Te Tb Te Tb Te Tb Te Tb Te Tb Te Tb Te Tb Te Tb Te Tb Te Tb Te Tb Te Tb Te", "substrate_atoms": 168, "positions_from_the_learned_potential_A": [[-13.87, 14.53, 7.29], [-8.32, 15.7, 7.78], [-12.02, 13.1, 8.15], [-10.17, 16.43, 8.95], [-10.17, 18.66, 9.37], [-8.32, 15.0, 10.06], [-12.02, 12.53, 10.62], [-10.17, 16.21, 11.25], [-13.87, 13.93, 11.65], [-8.32, 15.58, 12.48], [-12.02, 13.31, 12.86], [-10.17, 16.98, 13.51], [-13.87, 14.53, 14.11], [-8.32, 15.76, 14.76], [-12.02, 13.13, 15.12], [-10.19, 16.34, 15.98], [-10.19, 18.62, 16.36], [-8.33, 14.96, 17.02], [-12.07, 12.47, 17.48], [-10.23, 16.17, 18.3], [-10.29, 18.74, 18.73], [-8.36, 15.48, 19.47], [-12.09, 12.95, 19.7], [-10.25, 16.8, 20.53], [-6.47, 14.53, 7.29], [-4.62, 10.79, 7.78], [-4.62, 13.1, 8.15], [-6.47, 11.51, 8.95], [-6.47, 13.74, 9.37], [-4.63, 10.08, 10.06], [-4.62, 12.53, 10.62], [-6.47, 11.3, 11.25], [-6.47, 13.93, 11.65], [-4.62, 10.67, 12.48], [-8.32, 8.4, 12.86], [-6.47, 12.07, 13.51], [-6.47, 14.53, 14.11], [-4.62, 10.85, 14.76], [-4.6, 13.14, 15.14], [-6.46, 11.5, 15.98], [-6.45, 13.79, 16.36], [-4.59, 10.17, 17.05], [-4.58, 12.62, 17.54], [-6.43, 11.45, 18.32], [-6.46, 13.98, 18.69], [-4.52, 10.86, 19.5], [-8.26, 8.35, 19.79], [-6.45, 12.16, 20.54], [-10.17, 14.53, 7.29], [-8.32, 10.79, 7.78], [-8.32, 13.1, 8.15], [-10.17, 11.51, 8.95], [-10.17, 13.74, 9.37], [-8.32, 10.08, 10.06], [-8.32, 12.53, 10.62], [-10.17, 11.3, 11.25], [-10.17, 13.93, 11.65], [-8.32, 10.67, 12.48], [-8.32, 13.31, 12.86], [-10.17, 12.07, 13.51], [-10.17, 14.53, 14.11], [-8.32, 10.85, 14.76], [-8.31, 13.14, 15.12], [-10.17, 11.46, 15.98], [-10.18, 13.75, 16.35], [-8.29, 10.1, 17.02], [-8.33, 12.53, 17.5], [-10.19, 11.35, 18.31], [-10.23, 13.89, 18.68], [-8.29, 10.69, 19.46], [-8.35, 13.1, 19.72], [-10.19, 12.05, 20.54], [-2.77, 9.62, 7.29], [-0.93, 5.88, 7.78], [-0.93, 8.19, 8.15], [-2.78, 6.6, 8.95], [-2.77, 8.83, 9.37], [-0.93, 5.17, 10.06], [-0.93, 7.62, 10.62], [-2.77, 6.39, 11.25], [-2.77, 9.02, 11.65], [-0.92, 5.75, 12.48], [-0.92, 8.4, 12.86], [-2.77, 7.16, 13.51], [-2.77, 9.62, 14.11], [-0.92, 5.94, 14.76], [-0.93, 8.23, 15.16], [-2.75, 6.63, 15.94], [-2.73, 8.92, 16.39], [-0.95, 5.1, 16.95], [-0.91, 7.62, 17.71], [-2.68, 6.27, 18.13], [-2.62, 9.39, 18.67], [-0.93, 5.38, 19.48], [-0.82, 8.91, 20.1], [-2.31, 7.31, 20.06], [-6.47, 9.62, 7.29], [-4.62, 5.88, 7.78], [-4.62, 8.19, 8.15], [-6.47, 6.6, 8.95], [-6.47, 8.83, 9.37], [-4.63, 5.17, 10.06], [-4.62, 7.62, 10.62], [-2.77, 11.3, 11.25], [-6.47, 9.02, 11.65], [-4.62, 5.75, 12.48], [-4.62, 8.4, 12.86], [-6.47, 7.16, 13.51], [-6.47, 9.62, 14.11], [-4.62, 5.94, 14.76], [-4.61, 8.24, 15.15], [-6.44, 6.6, 16.0], [-6.42, 8.9, 16.38], [-4.57, 5.25, 17.02], [-4.45, 7.76, 17.61], [-6.37, 6.71, 18.34], [-6.35, 9.18, 18.7], [-4.46, 6.1, 19.5], [-4.35, 8.53, 19.86], [-6.3, 7.46, 20.56], [0.92, 4.71, 7.29], [-12.02, 15.7, 7.78], [-12.02, 18.02, 8.15], [0.92, 1.69, 8.95], [0.92, 3.92, 9.37], [-12.02, 15.0, 10.06], [-12.02, 17.45, 10.62], [0.92, 1.48, 11.25], [0.92, 4.1, 11.65], [-12.02, 15.58, 12.48], [-12.02, 18.22, 12.86], [0.92, 2.25, 13.51], [0.92, 4.7, 14.11], [-12.02, 15.76, 14.76], [-12.02, 18.03, 15.11], [0.91, 1.59, 15.97], [0.9, 3.87, 16.33], [-12.05, 14.91, 17.01], [-12.08, 17.34, 17.5], [0.84, 1.34, 18.24], [0.81, 3.84, 18.64], [-12.11, 15.35, 19.5], [-12.13, 17.79, 19.76], [0.75, 1.92, 20.44], [-2.77, 4.71, 7.29], [-0.93, 0.96, 7.78], [-0.93, 3.28, 8.15], [0.92, 6.6, 8.95], [-2.77, 3.92, 9.37], [2.77, 5.17, 10.06], [-0.93, 2.71, 10.62], [0.92, 6.39, 11.25], [-2.77, 4.1, 11.65], [2.77, 5.75, 12.48], [-0.92, 3.48, 12.86], [0.92, 7.16, 13.51], [-2.77, 4.7, 14.11], [-0.92, 1.03, 14.76], [-0.94, 3.29, 15.12], [0.9, 6.52, 15.96], [-2.8, 3.88, 16.35], [2.75, 5.07, 16.98], [-1.02, 2.58, 17.53], [0.84, 6.12, 18.18], [-2.79, 4.1, 18.61], [2.58, 5.49, 19.48], [-1.14, 3.06, 19.86], [0.49, 7.12, 20.22], [-0.74, 1.02, 32.25], [1.11, 3.48, 33.03], [1.11, 3.47, 29.92], [-0.74, 1.02, 29.24], [-0.63, 1.08, 26.13], [1.2, 3.52, 26.48], [0.93, 4.46, 21.6], [-0.59, 1.35, 23.12], [-1.27, 5.23, 32.25], [0.58, 7.69, 33.03], [0.59, 7.68, 29.92], [-1.26, 5.23, 29.24], [-1.28, 5.17, 26.27], [0.58, 7.64, 26.26], [0.44, 7.78, 22.75], [-1.43, 5.3, 23.32], [-6.02, 8.74, 32.25], [-4.17, 11.2, 33.03], [-4.17, 11.19, 29.92], [-6.02, 8.74, 29.24], [-6.06, 8.64, 26.17], [-4.22, 11.13, 26.46], [-4.45, 10.9, 22.16], [-6.27, 8.49, 23.13], [-1.79, 9.44, 32.25], [-3.64, 6.99, 33.03], [-3.64, 6.98, 29.92], [-1.79, 9.44, 29.24], [-1.81, 9.41, 26.24], [-3.66, 6.94, 26.5], [-3.89, 6.73, 22.18], [-2.11, 9.31, 23.29], [-10.78, 12.25, 32.25], [-8.93, 14.71, 33.03], [-8.92, 14.7, 29.92], [-10.77, 12.25, 29.24], [-10.7, 12.27, 26.14], [-8.88, 14.73, 26.44], [-9.03, 14.74, 22.03], [-10.83, 12.31, 23.09], [-6.55, 12.95, 32.25], [-8.4, 10.5, 33.03], [-8.4, 10.49, 29.92], [-6.55, 12.95, 29.24], [-6.54, 12.93, 26.17], [-8.39, 10.46, 26.4], [-8.54, 10.33, 22.1], [-6.71, 12.85, 23.11], [-11.3, 16.46, 32.25], [-13.15, 14.01, 33.03], [-13.15, 14.0, 29.92], [-11.3, 16.46, 29.24], [-11.22, 16.51, 26.05], [-13.07, 14.04, 26.43], [-13.19, 14.37, 21.93], [-11.21, 16.69, 23.03]], "relaxed_positions_A": [[-13.87, 14.53, 7.29], [-8.32, 15.7, 7.78], [-12.02, 13.1, 8.15], [-10.17, 16.43, 8.95], [-10.17, 18.66, 9.37], [-8.32, 15.0, 10.06], [-12.02, 12.53, 10.62], [-10.17, 16.21, 11.25], [-13.87, 13.93, 11.65], [-8.32, 15.58, 12.48], [-12.02, 13.31, 12.86], [-10.17, 16.98, 13.51], [-13.87, 14.53, 14.11], [-8.32, 15.76, 14.76], [-12.02, 13.12, 15.12], [-10.18, 16.31, 15.99], [-10.19, 18.57, 16.39], [-8.32, 14.93, 16.99], [-12.08, 12.44, 17.52], [-10.24, 16.13, 18.31], [-10.31, 18.69, 18.74], [-8.37, 15.44, 19.47], [-12.12, 12.92, 19.73], [-10.26, 16.76, 20.55], [-6.47, 14.53, 7.29], [-4.62, 10.79, 7.78], [-4.62, 13.1, 8.15], [-6.47, 11.51, 8.95], [-6.47, 13.74, 9.37], [-4.63, 10.08, 10.06], [-4.62, 12.53, 10.62], [-6.47, 11.3, 11.25], [-6.47, 13.93, 11.65], [-4.62, 10.67, 12.48], [-8.32, 8.4, 12.86], [-6.47, 12.07, 13.51], [-6.47, 14.53, 14.11], [-4.62, 10.85, 14.76], [-4.6, 13.14, 15.14], [-6.46, 11.46, 15.99], [-6.46, 13.73, 16.38], [-4.59, 10.13, 17.04], [-4.59, 12.59, 17.57], [-6.44, 11.41, 18.32], [-6.48, 13.94, 18.71], [-4.54, 10.81, 19.51], [-8.27, 8.31, 19.81], [-6.47, 12.11, 20.56], [-10.17, 14.53, 7.29], [-8.32, 10.79, 7.78], [-8.32, 13.1, 8.15], [-10.17, 11.51, 8.95], [-10.17, 13.74, 9.37], [-8.32, 10.08, 10.06], [-8.32, 12.53, 10.62], [-10.17, 11.3, 11.25], [-10.17, 13.93, 11.65], [-8.32, 10.67, 12.48], [-8.32, 13.31, 12.86], [-10.17, 12.07, 13.51], [-10.17, 14.53, 14.11], [-8.32, 10.85, 14.76], [-8.31, 13.13, 15.12], [-10.17, 11.43, 15.99], [-10.18, 13.7, 16.37], [-8.3, 10.07, 17.0], [-8.34, 12.5, 17.53], [-10.2, 11.31, 18.31], [-10.25, 13.84, 18.7], [-8.3, 10.65, 19.47], [-8.37, 13.05, 19.74], [-10.22, 11.99, 20.56], [-2.77, 9.62, 7.29], [-0.93, 5.88, 7.78], [-0.93, 8.19, 8.15], [-2.78, 6.6, 8.95], [-2.77, 8.83, 9.37], [-0.93, 5.17, 10.06], [-0.93, 7.62, 10.62], [-2.77, 6.39, 11.25], [-2.77, 9.02, 11.65], [-0.92, 5.75, 12.48], [-0.92, 8.4, 12.86], [-2.77, 7.16, 13.51], [-2.77, 9.62, 14.11], [-0.92, 5.94, 14.76], [-0.93, 8.22, 15.16], [-2.76, 6.6, 15.96], [-2.74, 8.87, 16.4], [-0.95, 5.09, 16.95], [-0.91, 7.59, 17.71], [-2.69, 6.25, 18.17], [-2.64, 9.32, 18.66], [-0.93, 5.34, 19.48], [-0.82, 8.88, 20.08], [-2.31, 7.26, 20.1], [-6.47, 9.62, 7.29], [-4.62, 5.88, 7.78], [-4.62, 8.19, 8.15], [-6.47, 6.6, 8.95], [-6.47, 8.83, 9.37], [-4.63, 5.17, 10.06], [-4.62, 7.62, 10.62], [-2.77, 11.3, 11.25], [-6.47, 9.02, 11.65], [-4.62, 5.75, 12.48], [-4.62, 8.4, 12.86], [-6.47, 7.16, 13.51], [-6.47, 9.62, 14.11], [-4.62, 5.94, 14.76], [-4.61, 8.23, 15.15], [-6.45, 6.56, 16.01], [-6.43, 8.85, 16.4], [-4.57, 5.21, 17.02], [-4.48, 7.73, 17.64], [-6.38, 6.63, 18.34], [-6.36, 9.13, 18.71], [-4.48, 6.07, 19.55], [-4.36, 8.51, 19.89], [-6.3, 7.41, 20.55], [0.92, 4.71, 7.29], [-12.02, 15.7, 7.78], [-12.02, 18.02, 8.15], [0.92, 1.69, 8.95], [0.92, 3.92, 9.37], [-12.02, 15.0, 10.06], [-12.02, 17.45, 10.62], [0.92, 1.48, 11.25], [0.92, 4.1, 11.65], [-12.02, 15.58, 12.48], [-12.02, 18.22, 12.86], [0.92, 2.25, 13.51], [0.92, 4.7, 14.11], [-12.02, 15.76, 14.76], [-12.02, 18.02, 15.11], [0.91, 1.57, 15.98], [0.9, 3.83, 16.36], [-12.05, 14.89, 16.98], [-12.08, 17.31, 17.52], [0.83, 1.3, 18.26], [0.8, 3.8, 18.67], [-12.13, 15.33, 19.5], [-12.14, 17.76, 19.78], [0.75, 1.89, 20.46], [-2.77, 4.71, 7.29], [-0.93, 0.96, 7.78], [-0.93, 3.28, 8.15], [0.92, 6.6, 8.95], [-2.77, 3.92, 9.37], [2.77, 5.17, 10.06], [-0.93, 2.71, 10.62], [0.92, 6.39, 11.25], [-2.77, 4.1, 11.65], [2.77, 5.75, 12.48], [-0.92, 3.48, 12.86], [0.92, 7.16, 13.51], [-2.77, 4.7, 14.11], [-0.92, 1.03, 14.76], [-0.93, 3.28, 15.12], [0.91, 6.5, 15.97], [-2.8, 3.84, 16.35], [2.75, 5.05, 16.97], [-1.02, 2.57, 17.55], [0.85, 6.08, 18.19], [-2.79, 4.06, 18.61], [2.57, 5.47, 19.5], [-1.15, 3.03, 19.88], [0.49, 7.07, 20.23], [-0.74, 0.98, 32.28], [1.11, 3.44, 33.06], [1.11, 3.43, 29.95], [-0.74, 0.98, 29.27], [-0.68, 1.02, 26.18], [1.17, 3.47, 26.51], [0.98, 4.39, 21.65], [-0.55, 1.29, 23.17], [-1.27, 5.19, 32.28], [0.58, 7.65, 33.06], [0.58, 7.64, 29.95], [-1.27, 5.19, 29.27], [-1.26, 5.17, 26.29], [0.59, 7.63, 26.28], [0.44, 7.71, 22.72], [-1.44, 5.24, 23.33], [-6.02, 8.7, 32.28], [-4.17, 11.16, 33.06], [-4.17, 11.15, 29.95], [-6.02, 8.7, 29.27], [-6.05, 8.65, 26.21], [-4.21, 11.12, 26.49], [-4.4, 10.88, 22.15], [-6.25, 8.46, 23.16], [-1.79, 9.4, 32.28], [-3.64, 6.94, 33.06], [-3.64, 6.94, 29.95], [-1.79, 9.4, 29.27], [-1.81, 9.39, 26.28], [-3.66, 6.92, 26.52], [-3.89, 6.71, 22.21], [-2.09, 9.27, 23.33], [-10.78, 12.21, 32.28], [-8.93, 14.66, 33.06], [-8.92, 14.66, 29.95], [-10.77, 12.21, 29.27], [-10.74, 12.23, 26.16], [-8.9, 14.69, 26.49], [-8.94, 14.71, 22.04], [-10.76, 12.27, 23.12], [-6.55, 12.91, 32.28], [-8.4, 10.45, 33.06], [-8.4, 10.45, 29.95], [-6.55, 12.91, 29.27], [-6.56, 12.9, 26.2], [-8.4, 10.44, 26.44], [-8.47, 10.32, 22.09], [-6.66, 12.82, 23.14], [-11.3, 16.42, 32.28], [-13.15, 13.96, 33.06], [-13.15, 13.96, 29.95], [-11.3, 16.42, 29.27], [-11.25, 16.46, 26.09], [-13.1, 14.0, 26.46], [-13.14, 14.32, 21.97], [-11.15, 16.62, 23.08]], "largest_force_eV_per_A": 0.027}, "notes_on_the_results": {"warnings": ["The joined cell has rearranged, moving an atom of Tb in TbTe by 1.8 Å, and another search could end elsewhere.", "In the joined cell, through much of the slab of TbTe, some distances between neighbours have changed by about 0.4 Å beyond any strain, so it may no longer have the structure that is named."]}, "run_times": ["structure search with the learned potential PET-MAD and D3 (224 atoms): 575 s on 16 vCPUs (AMD EPYC).", "r²SCAN+rVV10 relaxation of a slab in our DFT code, 7 runs (56 to 224 atoms): 110 to 2,472 s each on 16 vCPUs (AMD EPYC, Intel Xeon).", "r²SCAN+rVV10 single point of a slab in our DFT code, 3 runs (224 atoms): 367 to 500 s each on 60 vCPUs (AMD EPYC, Intel Xeon).", "r²SCAN+rVV10 single point of a slab in our DFT code, 4 runs (56 to 168 atoms): 61 to 488 s each on 16 vCPUs (AMD EPYC)."]}